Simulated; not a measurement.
{"formula": "Li2WO3(TeO3)", "space_group": "P2_1/c", "property": "an insulator's gap by self-consistent GW, with excitons in the screening", "method": {"name": "QSGW with the vertex, starting from the crystal as relaxed in r²SCAN", "program": "VASP 6.6.1; our DFT code", "as_run": ["QSGW with the vertex, by VASP on top of our DFT code's G₀W₀, on the structure that r²SCAN relaxed in our DFT code, without spin–orbit coupling or phonons. Starting from HSE06, the levels and orbitals are iterated in both G and the screening, first plainly and then with the attraction between electrons and holes in the screening."], "by_quantity": ["band gap, least direct gap: QSGW with the vertex"], "in_general": "Quasiparticle self-consistent GW, with a vertex that adds the attraction between electrons and holes to its screening, and so removes most of plain QSGW's excess. A like method missed measured gaps by 0.3 eV on average over 101 crystals (Großmann and colleagues, 2025). Spin–orbit coupling and phonons, which both narrow gaps, are left out. Our DFT code calculates the first step and VASP the further cycles. Our own scripts extrapolate the first step in plane waves and k-points, add the cycles' change, corrected for their coarse mesh, and interpolate onto denser bands.", "caveats": ["The vertex's step is from 3 k-points, with 100 filled bands and 33 empty ones. The numerical error is about ±0.41 eV, its largest part from the vertex's bands and cycles."]}, "notes": ["QSGW with the vertex, by VASP on top of our DFT code's G₀W₀, on the structure that r²SCAN relaxed in our DFT code, without spin–orbit coupling or phonons. Starting from HSE06, the levels and orbitals are iterated in both G and the screening, first plainly and then with the attraction between electrons and holes in the screening.", "The attraction between electrons and holes makes the electrons screen more strongly, and that is what narrows the gap."], "values": {"band_gap_by_QSGW_with_the_vertex_in_eV": 6.43, "least_direct_gap_by_QSGW_with_the_vertex_in_eV": 6.43}, "structure": {"cell": {"a": 5.39, "b": 12.977, "c": 8.507, "beta": 124.83}, "sites": [["Li", "4e", 0.0423, 0.0674, 0.2391], ["Li", "4e", 0.262, 0.1449, 0.0192], ["W", "4e", 0.4756, 0.0926, 0.7567], ["Te", "4e", 0.1805, 0.7041, 0.932], ["O", "4e", 0.1582, 0.0564, 0.7629], ["O", "4e", 0.1928, 0.6924, 0.7092], ["O", "4e", 0.2214, 0.2486, 0.6917], ["O", "4e", 0.3058, 0.0211, 0.1622], ["O", "4e", 0.314, 0.0928, 0.5087], ["O", "4e", 0.3299, 0.6569, 0.4678]], "relaxed_in": "r²SCAN", "starting_structure": "a measured one from the Crystallography Open Database"}, "notes_on_the_results": {"notes": ["Band gap by QSGW with the vertex: 6.43 eV, direct, at Γ. Other k-points, in another valley or along a flat band, lie so near an edge in energy that whether the gap is direct is too close to tell. Taken at face value, the conduction band is about as high at a point near k = (0.02, 0.06, −0.3) as at Γ. Here k is in the reciprocal axes of the conventional cell.", "Between the two edge states HSE06 gives a gap of 4.92 eV, one step of GW from it gives 6.09, QSGW gives 6.71 and QSGW with the vertex gives 6.43.", "Spin–orbit coupling narrows r²SCAN's gap by 0.11 eV, which isn't included."], "on_the_method": {"uncertainty_of_the_calculation": {"band gap": "0.41 eV"}}}, "run_times": {"this_calculation": ["Our DFT code, G₀W₀@HSE06 quasiparticle energies with their ground state (40 atoms, 8 k-points, 1,253 bands, 100 eV screening cutoff): 3.2 min on 16 vCPUs (Intel Xeon).", "Our DFT code, G₀W₀@HSE06 quasiparticle energies with their ground state (40 atoms, 12 k-points, 1,253 bands, 100 eV screening cutoff): 2.7 min on 60 vCPUs (AMD EPYC).", "Our DFT code, G₀W₀@r²SCAN quasiparticle energies with their ground state, 2 runs (40 atoms, 2 k-points): 58 s (1,253 bands, 100 eV screening cutoff) and 78 s (1,365 bands, 105 eV screening cutoff) on 4 vCPUs.", "Our DFT code, G₀W₀@r²SCAN quasiparticle energies with their ground state (40 atoms, 2 k-points, 2,523 bands, 165 eV screening cutoff): 2.7 min on 16 vCPUs (Intel Xeon).", "Our DFT code, G₀W₀@r²SCAN quasiparticle energies with their ground state (40 atoms, 2 k-points, 4,822 bands, 260 eV screening cutoff): 3.3 min on 60 vCPUs (AMD EPYC).", "Our DFT code, r²SCAN single point with band energies (40 atoms, 20 k-points, bands at 6 k-points): 18 s on 16 vCPUs (Intel Xeon).", "Our DFT code, r²SCAN single point with band energies, 2 runs (40 atoms, 20 k-points, bands at 2 k-points): 13 to 24 s each on 4 vCPUs.", "Our DFT code, r²SCAN+SOC single point with band energies (40 atoms, 20 k-points, with a search for the band edges over many further k-points): 52 s on 16 vCPUs (AMD EPYC)."]}}